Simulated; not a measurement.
{"formula": "Pt2PdGe", "space_group": "Fmmm", "property": "relaxed structure and formation energy", "method": {"name": "r²SCAN", "program": "our DFT code", "known_error": "On alloys and other crystals with few anions or none in our tests, it missed measured formation enthalpies by 0.05 eV per atom and volumes by 1.5% on average. Its competing phases and elements may have used any of our builds. Put on one zero, their energies agreed within 0.13 meV per atom in nine of ten, but about one magnetic run in fifty ended in another state."}, "notes": ["A learned potential took the relaxation's first steps, and DFT finished it. No distortion of lower symmetry was looked for, except any that an order of spins or orbitals brings, so the crystal may be unstable against one.", "The values with spin–orbit coupling rest on a further run, with no atom moved. All the others leave it out. In our tests on six compounds, our DFT code and VASP differed by 0.01 eV per atom on average in the coupling's effect on the formation energy.", "The hull is built from a list of measured and predicted phases of these elements, in the same method. Most of those were relaxed by a learned potential and then loosely by DFT, which in a few left the potential's cell as it was.", "In our tests the cohesive energies of 22 transition metals missed by 0.4 eV per atom on average, and a compound carries its elements' errors in proportion.", "The states at the Fermi level are averaged over about 0.1 eV.", "A label such as Pt1 counts that element's sites, in the structure's order.", "The formation energy is relative to fcc Pt, fcc Pd (ferromagnetic in r²SCAN, unlike the real metal; the moments lower that metal by about 10 meV per Pd atom) and diamond Ge.", "Our list of phases has no other structure of this formula, so none was compared."], "structure": {"cell": {"a": 7.703, "b": 7.802, "c": 8.038}, "sites": [["Pt", "8f", 0.25, 0.25, 0.25], ["Pt", "8h", 0, 0.1935, 0], ["Pd", "8g", 0.311, 0, 0], ["Ge", "8i", 0, 0, 0.2463]], "relaxed_in": "r²SCAN", "before_relaxation": {"source": "a calculated one from the Alexandria database", "space_group": "Fmmm", "cell": {"a": 7.755, "b": 7.883, "c": 8.11}, "sites": [["Pt", "8f", 0.25, 0.25, 0.25], ["Pt", "8h", 0, 0.1961, 0], ["Pd", "8g", 0.3082, 0, 0], ["Ge", "8i", 0, 0, 0.2459]]}}, "values": {"formation_energy_eV_per_atom": -0.364, "energy_above_hull_meV_per_atom": 9, "cohesive_energy_eV_per_atom": 5.2, "band_gap_eV": 0.0, "states_at_fermi_level_per_eV_per_atom": 0.14, "unenhanced_sommerfeld_coefficient_mJ_per_K2_per_mol_of_atoms": 0.34, "density_g_per_cm3": 15.65, "volume_Å3_per_atom": 15.1, "magnetic_order": "none", "formation_energy_with_spin_orbit_eV_per_atom": -0.339, "band_gap_with_spin_orbit_eV": 0.0, "states_at_fermi_level_with_spin_orbit_per_eV_per_atom": 0.13, "dimensions_of_bonding": 3, "is_polar": false, "nearest_neighbours_Å": {"Pt–Ge": 2.49, "Pd–Ge": 2.51}, "neighbours": {"Pt1": "4 Ge at 2.74 Å, 4 Pt at 2.82 Å and 4 Pd at 2.84 Å [distorted cuboctahedron]", "Pt2": "4 Ge (2 at 2.49 and 2 at 3.14 Å, the nearest two 105° apart), 4 Pd (2 at 2.80 and 2 at 2.83 Å) and 5 Pt (4 at 2.82 and 1 at 3.02 Å)", "Pd": "4 Ge (2 at 2.51 and 2 at 3.11 Å), 8 Pt (2 at 2.80, 2 at 2.83 and 4 at 2.84 Å) and 1 Pd at 2.91 Å", "Ge": "8 Pt (2 at 2.49, 4 at 2.74 and 2 at 3.14 Å) and 4 Pd (2 at 2.51 and 2 at 3.11 Å) [distorted cuboctahedron]"}, "shortest_distances_of_other_pairs_Å": {"Ge–Ge": 3.85}, "lowest_mixture_of_other_formulas": [{"formula": "PdPtGe", "space_group": "P-62m", "share_of_atoms": 0.75, "formation_energy_eV_per_atom": -0.497, "structure_is_from": "Alexandria"}, {"formula": "Pt", "share_of_atoms": 0.25}], "energy_above_that_mixture_meV_per_atom": 9}, "notes_on_the_results": {"notes": ["The relaxed crystal is itself among the listed phases, one built by analogy with a form of Pt₂NiGe.", "No lower state came from starting with parallel spins.", "It has no gap, as the valence and conduction bands overlap, by at least 0.66 eV.", "With spin–orbit coupling it has no gap, as the valence and conduction bands overlap by at least 0.48 eV. Without it there is none, as they overlap by at least 0.66 eV. The two overlaps come from different k-points, so a change in them needn't all be the coupling's."]}, "run_times": {"relaxation_and_ground_state": ["The learned potential PET-MAD, first guess at the structure, which DFT may not use (8 atoms): 15 s on 4 vCPUs (AMD EPYC).", "Our DFT code, r²SCAN single point, 5 runs (8 atoms): from 7 s (75 k-points, spin-polarised) to 24 s (9×9×9 k-mesh) on 4 vCPUs (AMD EPYC), summing to 79 s.", "Our DFT code, r²SCAN relaxation (8 atoms, 7×7×7 k-mesh, 6 steps): 10 s on 16 vCPUs (AMD EPYC).", "Our DFT code, r²SCAN single point with band energies, 2 runs (8 atoms, 7×7×7 k-mesh): 11 s (bands at 280 k-points) and 20 s (bands at 1,026 k-points) on 16 vCPUs (AMD EPYC).", "Our DFT code, r²SCAN single point with band energies, 2 runs (8 atoms, 7×7×7 k-mesh, bands at 22 k-points): 14 to 16 s each on 4 vCPUs (AMD EPYC).", "Our DFT code, r²SCAN single point with density of states (8 atoms, 6×6×6 k-mesh, 12×12×12 k-mesh for the density of states): 13 s on 16 vCPUs (AMD EPYC).", "Our DFT code, r²SCAN+SOC single point with density of states (8 atoms, 6×6×6 k-mesh, 12×12×12 k-mesh for the density of states): 23 s on 16 vCPUs (AMD EPYC).", "Our DFT code, r²SCAN+SOC single point with band energies (8 atoms, 6×6×6 k-mesh, bands at 12 k-points): 13 s on 16 vCPUs (AMD EPYC).", "Together these used 32 vCPU-minutes."]}}